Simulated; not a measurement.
{"property": "capture of carriers at a defect's level", "host": "zinc-blende GaAs", "formula": "GaAs", "space_group": "F-43m", "defect": "Cu on a site of Ga", "symbol": "Cu_Ga", "level": "(-1/-2)", "series": ["Capture at the levels of Cu_Ga in zinc-blende GaAs", "Capture at the (-1/-2) level of Cu_Ga in zinc-blende GaAs, alone and with a neighbouring defect", "Capture at the (-1/-2) level of defects on a site of Ga in zinc-blende GaAs", "Capture at the (-1/-2) level of Cu on a cation's site, in several hosts"], "method": "Every value is calculated by DFT, and not measured, in our plane-wave PAW DFT code. Each is under its method's name: the screened hybrid HSE06; DD-r²SCAN, which is r²SCAN with a share of 1/ε∞ = 0.086 of unscreened exact exchange; the middle-range hybrid HISS; or plain r²SCAN, whose gap is too narrow. The cell has 216 sites, on r²SCAN's lattice, with one mean-value k-point and smooth cutoffs centred on 360 eV (HSE06 and HISS) and 450 eV (DD-r²SCAN and r²SCAN). The defect's runs and the band edges take large frozen cores for As. Each charge's start came from a search of many sites, shapes and spins in r²SCAN and HSE06, on an earlier build. HSE06 relaxed those starts. To find two states that a downhill path joins, one charge's structure is then given the other charge and relaxed. Each method relaxed both states at those spins, and followed each along the line through the minima, with closed shells kept unpolarised. Lower electronic states were searched for at both minima's structures, and not at the other points. The points take a looser SCF tolerance than the default, which moved a test's energy by under 0.2 meV. Where the carrier leaves its orbital on the defect, the difference of the two curves is extended as a straight line. Levels have Kumagai and Oba's correction (Phys. Rev. B 89, 195205), and count from that method's own band edges. The ions beyond the cell are added, as a second vibration that a point charge displaces, to the relaxation energies, Huang–Rhys factors, light, barriers and cross-sections. Cross-sections follow Alkauskas, Yan and Van de Walle (Phys. Rev. B 90, 075202), on each method's anharmonic curves. All take HSE06's electron–phonon coupling with the bands within 26 meV of the edge, uncorrected for the cell's charge, and a point charge's Sommerfeld factor at HSE06's harmonic mean mass. That analysis is by our own code. There is no spin–orbit coupling, dispersion term, vibrational entropy or narrowing of the gap by vibrations.", "lab_check": {"result": "This kind missed most of the marks that were set before it was compared with measurements. Only its levels passed. The figures are HSE06's, mostly for Si, Ge and GaN, and no gate oxide or silicon nitride was checked.", "levels": "Passed in HSE06 and DD-r²SCAN, and missed in the other two. 55 of 57 were found, and missed by 0.13 eV on average (10% of the gap), and by up to 0.67. DD-r²SCAN's missed by 0.13, HISS's by 0.18 and r²SCAN's by 0.28. Differences within a host missed by 0.14 eV, which is 90% of their mean size, though those over 0.2 eV had the right sign in 93% of pairs. The only three in oxides (Ga₂O₃ and ZnO) were all about 0.4 eV too shallow (34 to 71% of their depth). HSE06's gaps of GaN and AlN are 8% too narrow, and the other hybrids' 5 to 16% too wide. Oxides' gaps may be further off.", "relaxation_energies": "Missed. 20 were too large by 0.17 eV on average (53% of the measured mean), as an offset and not a factor, and the other hybrids' were larger still. In GaN about 0.07 eV of that comes from how the measured ones are defined. Changes within a host were good to 28%, and those over 0.1 eV had the right sign in 96% of pairs. Ten phonon energies were 37% too low, largely as they leave out the ions beyond the cell.", "light": "Missed. All 16 energies were too low, by 0.45 eV on average (17%; DD-r²SCAN's missed by 12% and HISS's by 11%) and by up to 1.3 in ZnO, though changes over 0.2 eV within a host all had the right sign. Ten widths in GaN were within 11% on average, but their order was unreliable.", "cross_sections": "Missed badly. 30 of 44 got a value. The 16 that release under three times their relaxation energy were off by a median factor of 10, and by up to 10⁵. The other 14 were off by a median factor of about 6,000, and by up to 10¹⁰ or more, nearly all too low, as were all 7 at attractive centres.", "barriers": "Missed. The cross-sections' own had a value for only 11, which missed by 0.02 eV on average, or as much as their size. Of the 16 classical barriers on the curves, 8 were under 0.1 eV, and the rest were 0.12 to 2.3 eV. So a high barrier or a small cross-section here doesn't show that the real capture is slow."}, "known_error": "A random sample, of 69 levels of 25 defects, was repeated in HSE06 in a cell about twice as large, at one k-point. In gaps over 2 eV the levels moved by 0.3% of the gap on average, the relaxation energies by 1.5% of their mean and the barriers by 5% of theirs. In narrower gaps those were 1.3%, 7% and 27%, the last mostly in a few cases. Cross-sections typically moved under twofold, but at worst by over 10⁵ (in Ge). By the later, fuller set of those repeats, about one in nine distances between the minima, and one in seven Huang–Rhys factors, moved by 10% or more. Searching 26 crossings in all coordinates changed their barriers by about 20% of their mean, and lowered 5 by over 0.1 eV. In a small cell, VASP's HSE06 repeated 172 sums of the two relaxation energies to 0.3% of their mean in the wider gaps, and to 0.5% in the narrower. In one more it ended in another electronic state, and was 55% higher. A barrier that rests on an extended curve is rough. Searching 61 defects again, with three times the random moves, found a lower state at 7 of their 183 stable charges (4%).", "definitions": "Q is the mass-weighted distance along the straight line from the higher charge's minimum (x = 0) to the lower's (x = 1). A charge's relaxation energy is its energy at the other's structure above its own minimum. Its phonon energy is from the cell's curvature along Q about that minimum, and its Huang–Rhys factor counts the phonons in its relaxation. A barrier on the curves is the least classical energy at which the two states meet, with the carrier at its band's edge. Tunnelling or a crossing off the line can make a real activation energy far lower, and a repulsive centre's field adds to it. Marcus's is (released − λ)²/4λ, for the mean relaxation energy λ, where the two are within twofold. A capture is inverted if it releases more than the final charge's relaxation energy. Light's energies are vertical ones, between the level and that band's edge. They're given where they lie in the gap and both charges keep the carrier on the defect, and don't show that it glows. A width is at half height, for a Gaussian. It takes one vibration along the line for all those in the cell, and so is narrower than they would give wherever soft and stiff ones both take part. A cross-section is for direct capture by many phonons alone, into one final structure, and is the coefficient over √(3kT/m), with the density-of-states mass. It leaves out capture through excited or hydrogen-like states, other vibrations, Auger capture and light, so a real one can be far larger. The carrier is taken to be in its band, though many oxides trap holes by themselves. A host's atom between the sites, with an empty site beside it, has sometimes just swung aside by about 1 Å, with its bonds whole. A small v is a vacancy.", "notes_with_values_in_HSE06_unless_they_name_another_method": ["Some of these results are doubtful; see the notes after them."], "band_gap_eV": {"HSE06": 1.35, "DD-r²SCAN": 1.35, "HISS": 1.72, "r²SCAN": 0.96}, "level_above_valence_band_eV": {"HSE06": 0.52, "DD-r²SCAN": 0.58, "HISS": 0.59, "r²SCAN": 0.45}, "distance_between_the_minima_u½Å": {"HSE06": 1.94, "DD-r²SCAN": 1.76, "HISS": 1.98, "r²SCAN": 1.55}, "longest_move_of_an_atom_Å": {"HSE06": 0.07, "DD-r²SCAN": 0.06, "HISS": 0.07, "r²SCAN": 0.05}, "part_of_each_relaxation_energy_from_ions_beyond_the_cell_eV": 0.01, "states": [{"charge": -1, "net_spin_μB": 1, "structure_in_HSE06": "One Cu lies on a 4-fold site of Ga, with 4 As at 2.37 to 2.40 Å.", "relaxation_energy_eV": {"HSE06": 0.09, "DD-r²SCAN": 0.08, "HISS": 0.11, "r²SCAN": 0.07}, "phonon_energy_meV": {"HSE06": 13, "DD-r²SCAN": 14, "HISS": 15, "r²SCAN": 14}, "Huang_Rhys_factor": {"HSE06": 6.3, "DD-r²SCAN": 5.5, "HISS": 7.2, "r²SCAN": 4.3}}, {"charge": -2, "net_spin_μB": 0, "structure_in_HSE06": "One Cu lies on a 4-fold site of Ga, with 4 As at 2.37 Å.", "relaxation_energy_eV": {"HSE06": 0.1, "DD-r²SCAN": 0.09, "HISS": 0.12, "r²SCAN": 0.07}, "phonon_energy_meV": {"HSE06": 14, "DD-r²SCAN": 15, "HISS": 15, "r²SCAN": 15}, "Huang_Rhys_factor": {"HSE06": 6.7, "DD-r²SCAN": 5.8, "HISS": 7.5, "r²SCAN": 4.4}}], "electron_capture": {"reaction": "Cu_Ga(-1) + e⁻ → Cu_Ga(-2)", "centre": "repulsive", "energy_released_eV": {"HSE06": 0.83, "DD-r²SCAN": 0.77, "HISS": 1.12, "r²SCAN": 0.51}, "barrier_on_the_curves_eV": {"HSE06": 1.14, "DD-r²SCAN": 1.04, "HISS": 1.9, "r²SCAN": 0.52}, "Marcus's_barrier_eV": {"HSE06": 1.36, "DD-r²SCAN": 1.28, "HISS": 2.14, "r²SCAN": 0.69}, "emitted_light_eV": {"HSE06": 0.73, "DD-r²SCAN": 0.67, "HISS": 1.0, "r²SCAN": 0.44}, "its_width_at_0_K_eV": {"HSE06": 0.1, "DD-r²SCAN": 0.1, "HISS": 0.11, "r²SCAN": 0.09}, "absorbed_light_that_frees_the_carrier_eV": {"HSE06": 0.92, "DD-r²SCAN": 0.85, "HISS": 1.24, "r²SCAN": 0.58}, "doubts_on_the_cross_section": "In HSE06 the capture releases over three times its relaxation energy, where one vibration gives far too little, and other routes usually take over. The coupling is that of one of several orbitals of nearly the same energy, so the carrier's own may differ.", "direct_multiphonon_cross_section_at_300_K_cm²": {"HSE06": "under 1e-24", "DD-r²SCAN": "under 1e-24", "HISS": "under 1e-24", "r²SCAN": 4.4e-24}, "in_HSE06": {"coupling_eV_per_u½Å": 0.0007, "coupling_taken_at": "Cu_Ga(-2)", "Sommerfeld_factor_at_300_K": 0.24}}, "hole_capture": {"reaction": "Cu_Ga(-2) + h⁺ → Cu_Ga(-1)", "centre": "attractive", "energy_released_eV": {"HSE06": 0.52, "DD-r²SCAN": 0.58, "HISS": 0.59, "r²SCAN": 0.45}, "barrier_rests_on_an_extended_curve_in": "HSE06, DD-r²SCAN, HISS and r²SCAN", "barrier_on_the_curves_eV": {"HSE06": 0.57, "DD-r²SCAN": 0.86, "HISS": 0.57, "r²SCAN": 0.64}, "Marcus's_barrier_eV": {"HSE06": 0.45, "DD-r²SCAN": 0.68, "HISS": 0.48, "r²SCAN": 0.5}, "emitted_light_eV": {"HSE06": 0.43, "DD-r²SCAN": 0.5, "HISS": 0.48, "r²SCAN": 0.38}, "its_width_at_0_K_eV": {"HSE06": 0.09, "DD-r²SCAN": 0.09, "HISS": 0.1, "r²SCAN": 0.08}, "absorbed_light_that_frees_the_carrier_eV": {"HSE06": 0.62, "DD-r²SCAN": 0.68, "HISS": 0.72, "r²SCAN": 0.52}, "doubts_on_the_cross_section": "In HSE06 the capture releases over three times its relaxation energy, where one vibration gives far too little, and other routes usually take over. An attractive centre often captures much faster through its hydrogen-like states.", "direct_multiphonon_cross_section_at_300_K_cm²": {"HSE06": 3.4e-19, "DD-r²SCAN": 1.3e-21, "HISS": 1.7e-19, "r²SCAN": 2.8e-19}, "its_range_among_the_hybrids_in_decades": 2.4, "in_HSE06": {"coupling_eV_per_u½Å": 0.022, "coupling_taken_at": "Cu_Ga(-1)", "Sommerfeld_factor_at_300_K": 8.7, "coefficient_at_300_K_cm³_per_s": 5.3e-12, "cross_section_cm²": {"150 K": 3.3e-21, "450 K": 7.7e-18}, "its_activation_energy_near_300_K_eV": 0.2}}, "agreement_between_methods": {"the_level_lies": {"in the gap's lower half": "HSE06, DD-r²SCAN, HISS and r²SCAN"}, "the_lower_barrier_on_the_curves_is": {"the hole's": "HSE06, DD-r²SCAN and HISS", "the electron's": "r²SCAN"}, "the_electron's_capture_is": {"inverted": "HSE06, DD-r²SCAN, HISS and r²SCAN"}, "the_hole's_capture_is": {"inverted": "HSE06, DD-r²SCAN, HISS and r²SCAN"}, "range_of_λ_among_the_hybrids_as_percent_of_its_mean": 29}, "atoms_in_HSE06": {"orbital_that_takes_the_carrier": "By Löwdin's projections at x = 0.5 and one k-point, which can make like atoms differ, it has 22% on As4 (mostly p), 17% on Cu1 (mostly d) and 8% on As2 (mostly p), and 15% on the half of the atoms that is furthest from the defect.", "bonds_and_near_distances_that_change_most_Å_from_-1_to_-2": ["As2–Ga1 2.456 → 2.416", "Ga3–As4 2.455 → 2.416", "As4–Cu1 2.402 → 2.366", "Ga2–As1 2.446 → 2.416", "Ga4–As4 2.446 → 2.416", "As5–Ga6 2.462 → 2.444"], "columns": "atom | place at x = 0, in Å from the defect's middle | move to x = 1, in Å | moments at x = 0 and 1, in μB | Bader charges likewise", "nearest_atoms": ["Cu1 | 0.00 0.00 0.00 | 0.02 0.02 0.02 | 0.23 0.00 | 0.23 0.17", "As1 | -1.35 -1.32 1.43 | 0.00 -0.02 -0.05 | 0.05 0.00 | -0.72 -0.71", "As2 | 1.45 -1.31 -1.35 | -0.06 -0.03 -0.01 | 0.08 0.00 | -0.71 -0.71", "As3 | -1.35 1.40 -1.36 | 0.01 -0.02 0.01 | 0.02 0.00 | -0.74 -0.71", "As4 | 1.41 1.36 1.39 | -0.03 0.03 -0.01 | 0.19 0.00 | -0.65 -0.71", "Ga1 | 0.05 -2.75 -2.77 | 0.02 -0.03 -0.02 | 0.02 0.00 | 0.80 0.80", "Ga2 | -2.78 -2.76 0.06 | 0.00 -0.02 0.01 | 0.02 0.00 | 0.80 0.80", "Ga3 | 0.02 2.80 2.81 | 0.06 0.02 0.01 | 0.02 0.00 | 0.80 0.80", "Ga4 | 2.82 2.81 0.01 | 0.00 0.01 0.06 | 0.01 0.00 | 0.80 0.80", "Ga5 | 2.84 0.02 2.83 | -0.02 0.06 -0.02 | 0.01 0.00 | 0.80 0.80", "As5 | 1.42 4.25 4.24 | 0.01 0.03 0.03 | 0.03 0.00 | -0.81 -0.82", "Ga6 | 0.01 5.68 5.67 | 0.01 0.01 0.01 | 0.01 0.00 | 0.81 0.81"]}, "curves_in_HSE06": {"columns": "x | Q in u½Å | the cell's energy in eV above its own minimum, of Cu_Ga(-1) | of Cu_Ga(-2). Brackets mark a point that the curve leaves out, as one charge's electrons are changing their state there or before it, and a dash one that wasn't obtained.", "points": ["-5.67 | -11.03 | 2.587 | 3.669", "-4.13 | -8.03 | 1.393 | 2.229", "-2.70 | -5.25 | 0.600 | 1.185", "-1.33 | -2.58 | 0.143 | 0.475", "0.00 | 0.00 | 0.000 | 0.089", "0.25 | 0.49 | 0.005 | 0.050", "0.50 | 0.97 | 0.020 | 0.022", "0.75 | 1.46 | 0.045 | 0.006", "1.00 | 1.94 | 0.078 | 0.000", "2.25 | 4.38 | (0.269) | 0.141", "3.58 | 6.96 | – | 0.601", "4.94 | 9.60 | – | 1.398", "6.38 | 12.39 | – | 2.595"]}, "host_crystal": {"primitive_cell_Å": ["2.8340 -2.8341 0.0000", "-2.8340 0.0000 -2.8340", "2.8340 2.8341 0.0000"], "supercell_matrix": [[3, 6, 3], [3, 0, 3], [3, 0, -3]], "nearest_image_Å": 17, "means_over_directions_in_r²SCAN": {"optical_permittivity": 11.67, "static_permittivity": 13.6, "mean_longitudinal_optical_phonon_meV": 36}, "masses_of_one_band_and_valley_in_HSE06": {"electron": {"density_of_states": 0.061, "harmonic_mean": 0.061}, "hole": {"density_of_states": 0.58, "harmonic_mean": 0.13}}}, "notes_on_the_results": {"notes_with_values_in_HSE06_unless_they_name_another_method": ["In this host bonds that should be equal can come out slightly unequal. "]}, "run_times": ["HSE06 relaxation and search for lower electronic states in our DFT code, 3 runs (216 atoms): 33 to 53 s each on one H100.", "HSE06 in our DFT code: both charges' relaxations, the points of both curves, and the searches for lower electronic states (216 atoms): 412 s on one H100.", "HSE06 relaxation of the perfect supercell, and band edges in the primitive cell, in our DFT code (216 atoms): 17 s on one H200.", "HSE06 electron–phonon couplings with the band edges in our DFT code (216 atoms): 275 s on one H100.", "DD-r²SCAN in our DFT code: both charges' relaxations, the points of both curves, and the searches for lower electronic states (216 atoms): 526 s on one H100.", "DD-r²SCAN relaxation of the perfect supercell, and band edges in the primitive cell, in our DFT code (216 atoms): 23 s on one H100.", "HISS in our DFT code: both charges' relaxations, the points of both curves, and the searches for lower electronic states (216 atoms): 498 s on one H100.", "HISS relaxation of the perfect supercell, and band edges in the primitive cell, in our DFT code (216 atoms): 28 s on one H200.", "r²SCAN in our DFT code: both charges' relaxations, the points of both curves, and the searches for lower electronic states (216 atoms): 2,584 s on 32 vCPUs (AMD EPYC 9755).", "r²SCAN relaxation of the perfect supercell, and band edges in the primitive cell, in our DFT code (216 atoms): 41 s on 32 vCPUs (AMD EPYC)."]}